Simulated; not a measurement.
{"formula": "Li2EuGeSe4", "space_group": "I-42m", "property": "altermagnetism and spin splitting", "method": {"name": "r²SCAN", "program": "dft", "known_error": "Its classing of a given order agreed with a second analysis for all 137 antiferromagnets in our tests, so it is as sure as the calculated order and structure."}, "notes": ["In the calculated order, spins are opposed in all of the Eu–Eu pairs at 6.30 Å and in none at 6.90 Å. The real crystal's pattern can be another.", "The remaining notes are on the crystal's structure and ground state.", "r²SCAN can make the volume of a compound of divalent Eu 5% too small.", "r²SCAN puts europium's filled 4f states too high, so the real gap may be much wider than r²SCAN's.", "r²SCAN can choose the wrong magnetic order, or give one to a crystal that really has none."], "values": {"is_altermagnet": false, "largest_spin_moment_within_a_sphere_μB": 6.9}, "structure": {"cell": {"a": 6.899, "c": 7.979}, "sites": [["Li", "4d", 0, 0.5, 0.25], ["Eu", "2a", 0, 0, 0], ["Ge", "2b", 0, 0, 0.5], ["Se", "8i", 0.199, 0.199, 0.3319]], "relaxed_in": "r²SCAN", "starting_structure": "a calculated one, made by putting other elements into a structure from the Materials Project or the Crystallography Open Database and relaxing it with the learned potential PET-OMat"}, "ground_state": {"method": "r²SCAN", "program": "dft", "energy_above_hull_meV_per_atom": 0, "magnetic_order": "antiferromagnetic"}, "notes_on_the_results": {"notes": ["It isn't an altermagnet, since a translation takes one spin's atoms to the other's, which makes the two spins' bands the same at every k-point. None of the orders that were searched is one."]}}